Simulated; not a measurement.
{"formula": "Rb2MnSe3", "space_group": "Cmcm", "property": "electric field gradients and quadrupole couplings", "method": {"name": "r²SCAN+rVV10", "program": "dft", "known_error": "In our tests on 74 crystals, none a known magnet or with a U, 83 quadrupole couplings lay typically 10% from the measured ones, but small ones can be far off, and in four salts with nearly degenerate d orbitals Fe's Mössbauer splittings were mostly 1.6 to 3 times too large."}, "notes": ["The gradients are for atoms at rest. Vzz is the tensor's principal value of largest size. A coupling is the size of eQVzz/h, for the isotope's tabulated quadrupole moment Q (Stone, IAEA, INDC(NDS)-0833, 2021). A site's number counts its element's sites in the structure's order.", "The gradients are those of the magnetic state, whose order, uneven filling of the orbitals or slight distortion can give a site a gradient or an asymmetry that the structure's symmetry forbids. Where it makes a site's atoms differ, the largest is given. An NQR line leaves out the hyperfine field of that order, which would split it.", "The remaining notes are on the crystal's structure and ground state.", "r²SCAN+rVV10 can give a metal moments that are too large, or that the real one lacks, and can choose the wrong order."], "caution": "Some of these results are doubtful; see the notes after them.", "structure": {"cell": {"a": 12.313, "b": 9.064, "c": 6.514}, "sites": [["Rb", "8g", 0.1493, 0.1631, 0.25], ["Mn", "4c", 0, 0.5731, 0.25], ["Se", "4c", 0, 0.8352, 0.25], ["Se", "8e", 0.3639, 0, 0]], "relaxed_in": "r²SCAN+rVV10", "starting_structure": "a calculated one from the Alexandria database"}, "values": {"sites": {"Rb": {"Vzz_1e21_V_per_m2": 3.86, "asymmetry": 0.45, "isotope": "87Rb", "quadrupole_coupling_size_MHz": 12.5, "highest_NQR_line_MHz": 6.44}, "Mn": {"Vzz_1e21_V_per_m2": -1.6, "asymmetry": 0.17, "Vzz_axis": "along a", "isotope": "55Mn", "quadrupole_coupling_size_MHz": 12.8, "highest_NQR_line_MHz": 3.82}, "Se1": {"Vzz_1e21_V_per_m2": 24.0, "asymmetry": 0.18}, "Se2": {"Vzz_1e21_V_per_m2": -15.0, "asymmetry": 0.9}}}, "ground_state": {"method": "r²SCAN+rVV10", "program": "dft", "energy_above_hull_meV_per_atom": 74, "magnetic_order": "ferromagnetic", "kind_of_order_is_decided_in_this_method": false}, "notes_on_the_results": {"notes": ["By Löwdin's projections, Mn's d orbitals hold 5.48 electrons, and dxy + dx²−y² − (dxz + dyz)/2 − dz² is +0.03, with z along the axis of Vzz. These counts move charge from anions to cations, so they compare only between sites with like neighbours, and to about 0.03 electron. A positive imbalance makes Vzz more positive, but uneven p orbitals, which aren't counted, often outweigh it.", "At Rb, Se1 and Se2, a coarser mesh of k-points may change the gradient by up to a quarter, or by 0.04 × 10²¹ V/m² where it is small.", "Where the asymmetry is near 1, Vzz's sign and axis say little.", "The remaining notes are on the crystal's structure and ground state.", "The magnetic order is undecided, since the lowest states are too close to rank with confidence.", "The ground state's bands, in r²SCAN+rVV10, touch or overlap only slightly, and that functional can close a real gap."]}, "run_times": {"this_property": ["r²SCAN+rVV10 single point with electric field gradients, 2 runs (12 atoms, spin-polarised): 63 s (240 k-points) and 86 s (490 k-points) on 16 vCPUs (Intel Xeon).", "r²SCAN+rVV10 single point (12 atoms, 240 k-points, spin-polarised): 30 s on 16 vCPUs (AMD EPYC).", "Together these used 48 vCPU-minutes."]}}